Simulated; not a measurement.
{"title": "Self-diffusion of Ti in RuTi, by Ti vacancies", "series": ["Guests in RuTi, on the Ti site"], "method": "Plane-wave PAW DFT in our DFT code, in a neutral periodic cell of the ideal crystal, of fixed size, at 0 K, with no zero-point energy or spin–orbit coupling. The learned potential PET-OMat-S 1.0 proposed starting structures, and gives none of the values. r²SCAN relaxed them with quicker settings: a 2×2×2 k-mesh, a smearing of 0.2 eV, coarser grids, larger cores for a host's late metals, and plane waves that fade out around 390 eV. r²SCAN's energies are single points at those structures, on a 5×5×5 mesh (interpolated from a coarser one) with that cutoff at 450 eV and a search for lower electronic and magnetic states, and are extrapolated from a smearing of 0.1 eV to none. PBEsol, RPBE and optB86b-vdW gave single points on the coarse mesh, with spin only where r²SCAN has moments and with those structures stretched to each one's own lattice, and take r²SCAN's correction for the mesh.", "search": "The potential found 10 forms and tried 66 paths between them. r²SCAN then made 10 relaxations, screened the saddles that could matter by single points, and made 2 climbing-image elastic bands, from bent starts. No saddle's vibrations were calculated. The search allows one vacancy, within 5.6 Å of the guest, and at most one host atom on a wrong site, so it leaves out clusters of vacancies. This is diffusion through the perfect lattice, while in a real film grain boundaries are often much faster.", "definitions": "The guest is one marked atom of the host's. The migration barrier is the highest saddle of the lowest path found on which the guest can travel without end, over the defect's lowest form. The activation energy also has the cost of making the vacancy. A removed host atom goes to a reservoir at either of two limits. Each is where the host meets that pure element (hexagonal close-packed Ru; hexagonal close-packed Ti) or, if that comes first, where the other element's vacancies cost nothing. Each method has its own limits, which are named as in r²SCAN. These are outer bounds, which ignore antisites, the host's other compounds and any that the guest would form. A relaxation volume is by how much the defect would swell a free crystal, and directions are on the conventional cell's three axes.", "known_errors": "Against measurements, the main method's activation energies with equilibrium vacancies, taken at a pure element's chemical potential or midway between the two and not at these records' narrower limits, were 51% off on average (2.25 eV, and at worst 101% too high, for Mo in MoSi₂) for 10 cases in TiC, ZrC, NbC, NiAl, MoSi₂, TiSi₂, CoSi₂ and TiN, and 9 were too high. That misses our mark for the values. The other functionals erred alike. The cell's size and the search's limits explain a part. The rest, which wasn't tested, is probably that real samples are off stoichiometry, and diffuse by clusters of defects or along boundaries. So diffusion in a real film may be many decades faster. The barrier wasn't checked apart from the other terms. In tests, a final mesh 1.6 times as dense moved 9 barriers by 0.01 eV on average (0.4% of their size, and 0.03 eV at most), and 21 vacancies' formation energies by 0.03 eV on average (1.4% of their size, and 0.13 eV at most). Cells of twice the size moved 14 barriers by 0.09 eV on average (3.0% of their size, and 0.39 eV at most), and 12 vacancies' formation energies by 0.07 eV on average (2.3% of their size, and 0.29 eV at most). VASP in our DFT code's place moved 7 barriers by 0.01 eV on average (0.3% of their size, and 0.02 eV at most), and 4 vacancies' formation energies by 0.01 eV on average (0.3% of their size, and 0.02 eV at most). The search can miss a lower path or form. Of 53 routes that a test searched again, twice as hard and with other potentials, 4 ended with a saddle or a resting form over 0.1 eV lower, and 2 with one that much higher, by up to 23% of the barrier. ", "host": {"name": "RuTi", "structure": "CsCl type", "space_group": "Pm-3m (221)", "r²SCAN lattice constants, Å": [3.066, 3.066, 3.066], "r²SCAN bulk modulus, GPa": 229, "supercell": "108 sites, at least 13.01 Å from their images", "formation energy, eV per atom": {"r²SCAN": -0.85, "PBEsol": -0.75, "RPBE": -0.74, "optB86b-vdW": -0.76}, "r²SCAN mean Bader charges, e": {"Ru": -1.45, "Ti": 1.45}, "r²SCAN chemical potentials, in eV from the pure elements'": {"Ru-rich": {"Ru": 0.0, "Ti": -1.7}, "Ti-rich": {"Ru": -1.7, "Ti": 0.0}}}, "values": {"migration barrier, eV": {"r²SCAN": 2.63, "PBEsol": 2.65, "RPBE": 2.44, "optB86b-vdW": 2.57}, "vacancy's formation energy, eV": {"against pure Ti": {"r²SCAN": 3.86, "PBEsol": 3.66, "RPBE": 3.38, "optB86b-vdW": 3.44}, "Ru-rich": {"r²SCAN": 2.16, "PBEsol": 2.15, "RPBE": 1.9, "optB86b-vdW": 1.91}, "Ti-rich": {"r²SCAN": 3.86, "PBEsol": 3.66, "RPBE": 3.38, "optB86b-vdW": 3.44}}, "activation energy with equilibrium vacancies, eV": {"Ru-rich": {"r²SCAN": 4.79, "PBEsol": 4.8, "RPBE": 4.35, "optB86b-vdW": 4.48}, "Ti-rich": {"r²SCAN": 6.49, "PBEsol": 6.31, "RPBE": 5.83, "optB86b-vdW": 6.01}}, "directions": "That barrier is for travel in all three dimensions.", "agreement": "r²SCAN, PBEsol, RPBE and optB86b-vdW put the migration barrier from 2.44 to 2.65 eV, a spread of 8% of r²SCAN's value."}, "rates": {"about": "Each is log₁₀ of a rate in s⁻¹, as ν exp(−E/kT) with that functional's energy. ν is 5.7 THz, the frequency in a sine-shaped well of the limiting hop's r²SCAN height, length and mass. That leaves out the entropy and the number of equivalent hops, which can add two or more decades, and an error of 0.1 eV is 0.75 decades at 400 °C.", "one vacancy's passages over the highest saddle": {"100 °C": {"r²SCAN": -22.8, "PBEsol": -23.0, "RPBE": -20.3, "optB86b-vdW": -22.0}, "400 °C": {"r²SCAN": -7.0, "PBEsol": -7.1, "RPBE": -5.5, "optB86b-vdW": -6.5}, "800 °C": {"r²SCAN": 0.4, "PBEsol": 0.3, "RPBE": 1.3, "optB86b-vdW": 0.7}}}, "the lowest form, in r²SCAN": {"form": "The guest is on a site of Ti, 0.1 Å from its centre. Empty site: Ti (3.0 Å from the guest).", "guest's nearest atoms' distances, Å": {"Ru": [2.61, 2.61, 2.61, 2.61, 2.71, 2.71, 2.71, 2.71], "Ti": [3.05, 3.05, 3.06, 3.06, 3.14]}, "guest's Bader charge, e": 1.42, "guest's Bader volume, Å³": 9.4, "guest's moment, μB": 0.0, "relaxation volume, Å³": -6.3, "atoms around the guest (x y z from it, Å)": "Ru -1.55 -1.42 1.55; Ru -1.55 -1.42 -1.55; Ru 1.55 -1.42 -1.55; Ru 1.55 -1.42 1.55; Ru -1.53 1.63 -1.53; Ru 1.53 1.63 1.53; Ru 1.53 1.63 -1.53; Ru -1.53 1.63 1.53; Ti 0.00 0.08 -3.05; Ti 3.05 0.08 0.00; Ti -3.05 0.08 0.00; Ti 0.00 0.08 3.05; Ti 0.00 3.14 0.00"}, "the highest saddle, in r²SCAN": {"on a hop in which": "the guest moves 2.87 Å", "guest's nearest atoms' distances, Å": {"Ru": [2.36, 2.36, 2.36, 2.36]}, "guest's Bader charge, e": 1.35, "guest's Bader volume, Å³": 10.8, "guest's moment, μB": 0.0, "relaxation volume, Å³": -1.0, "atoms around the guest (x y z from it, Å)": "Ru -1.67 0.00 1.67; Ru -1.67 0.00 -1.67; Ru 1.67 0.00 1.67; Ru 1.67 0.00 -1.67; Ti -3.01 1.54 0.00; Ti -3.01 -1.54 0.00; Ti 0.00 1.54 3.01; Ti 0.00 -1.54 3.01; Ti 0.00 1.54 -3.01; Ti 0.00 -1.54 -3.01; Ti 3.01 1.54 0.00; Ti 3.01 -1.54 0.00"}, "path": {"about": "Energies here are r²SCAN's with the quicker settings, over form A, which is the lowest with the final ones. These hops can be repeated without end, and each round advances the guest by 2.17 Å along [0 1 -1] on average.", "forms": {"A": {"energy, eV": 0.0, "form": "The guest is on a site of Ti, 0.1 Å from its centre. Empty site: Ti (3.0 Å from the guest)."}, "B": {"energy, eV": 0.0, "form": "The guest is on a site of Ti, 0.02 Å from its centre. Empty site: Ti (4.3 Å from the guest)."}}, "hops": [{"from": "A", "to": "B", "in which": "an atom of Ti moves 2.87 Å", "top, eV": 2.65}, {"from": "B", "to": "A", "in which": "an atom of Ti moves 2.87 Å", "top, eV": 2.65}, {"from": "A", "to": "A", "in which": "the guest moves 2.87 Å", "top, eV": 2.62}]}, "run_times": ["r²SCAN relaxation of the perfect supercell, in our DFT code (108 atoms): 68 s on 16 vCPUs (AMD EPYC).", "r²SCAN single points at the full cutoff, on the fine mesh with a search for lower electronic states, and on the coarse mesh, in our DFT code, 5 runs (107 to 108 atoms): 961 to 1,662 s each on 16 vCPUs (AMD EPYC).", "single points in PBEsol, RPBE, optB86b-vdW, in our DFT code, 3 runs (107 to 108 atoms): 192 to 810 s each on 8 vCPUs (AMD EPYC).", "relaxations of a reference crystal or molecule in each functional, in our DFT code, 6 runs (2 atoms): 6 to 13 s each on 8 vCPUs (AMD EPYC).", "a search for forms and paths with the learned potential PET-OMat-S 1.0, which only proposes structures (107 atoms): 492 s on 8 vCPUs (Intel Xeon).", "a stretch of the search for the lowest path, which is many r²SCAN relaxations and elastic bands, in our DFT code (107 atoms): 1,861 s on 16 vCPUs (AMD EPYC).", "a search for single sites' forms with the learned potential PET-OMat-S 1.0, which only proposes structures (107 atoms): 243 s on 4 vCPUs (AMD EPYC).", "r²SCAN relaxations of one site, in our DFT code (107 atoms): 157 s on 8 vCPUs (AMD EPYC)."]}